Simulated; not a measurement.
{"formula": "CeCdV2O8", "space_group": "I-4m2", "property": "orbital make-up of the electronic states", "method": {"name": "r²SCAN, with Löwdin's projections of the states", "program": "our DFT code", "known_error": "In our tests on 61 crystals, our DFT code and VASP agreed within 0.05 eV on a centre and 1 point on a share nine times in ten, but another choice of orbitals often changes a share by 10 to 60% of itself, and typically moves a centre by 0.1 eV, or by 0.3 for an early metal's d and 0.7 for a metal's p."}, "notes": ["Our DFT code projects the states on free atoms' orbitals, made orthogonal by Löwdin's method, and our own script averages over energy, so counts and shares are approximate.", "A shell's centre is the mean energy of the middle 80% of its filled states, over all its element's atoms, and its marks are the means around their 10% and 90% points. Its count includes its share of the bonds, so a formally empty shell has one too.", "What a shell has below the lowest energy that is counted, as in the 2s bands of N, O and F, is left out, so its count can be short.", "In our tests against measurement (in arXiv:1505.05245 and arXiv:2007.11150), r²SCAN put the d states of Zn and Cd 1.6 to 3.2 eV too high.", "Energies are from the valence-band top, and states are counted down to −12 eV, or −17 for Cd 4d. A shell may have gaps between its marks, so its centre is a mean and needn't be a level. Weight in a distant band can pull a mark far out, and the centre too.", "The shares of the highest filled and the lowest empty state are means over any states that are degenerate with them. Those within 0.3 eV can differ, since a flatter band nearby can outweigh that state.", "The rest of the states lies in shells that aren't named, such as most elements' outer s, or in no orbital, as between the atoms. Most metals' empty p shells aren't projected on, so their neighbours' counts and shares take in part of that weight.", "The d shell of Ce is wide enough to take in part of the neighbours' states, so its weight in the filled states can be too high.", "These states are calculated without spin–orbit coupling, which would split Ce 4f.", "The remaining notes are on the crystal's structure and ground state.", "The gap in r²SCAN is typically 20 to 30% too narrow, by our tests."], "values": {"filled_shells": {"Ce 5d": {"electrons_per_atom": 1.3, "centre_eV": -2.79, "lower_mark_eV": -4.0, "upper_mark_eV": -1.1}, "Ce 4f": {"electrons_per_atom": 0.8, "centre_eV": -1.44, "lower_mark_eV": -2.9, "upper_mark_eV": -0.4}, "Cd 4d": {"electrons_per_atom": 10.0, "centre_eV": -5.85, "lower_mark_eV": -6.1, "upper_mark_eV": -4.2}, "V 3d": {"electrons_per_atom": 2.9, "centre_eV": -2.88, "lower_mark_eV": -4.0, "upper_mark_eV": -1.7}, "O 2p": {"electrons_per_atom": 4.8, "centre_eV": -1.86, "lower_mark_eV": -3.7, "upper_mark_eV": -0.4}}, "shares_within_0.3_eV_of_the_valence_band_top_percent": {"O 2p": 95, "Ce 4f": 2, "Cd 4d": 1, "V 3d": 1, "the rest": 1}, "shares_within_0.3_eV_of_the_conduction_band_bottom_percent": {"Ce 4f": 92, "O 2p": 4, "V 3d": 2, "the rest": 1}, "shares_of_the_highest_filled_state_percent": {"O 2p": 99, "the rest": 1}, "shares_of_the_lowest_empty_state_percent": {"Ce 4f": 97, "V 3d": 2, "O 2p": 1}}, "structure": {"cell": {"a": 7.124, "c": 6.382}, "sites": [["Ce", "2a", 0, 0, 0], ["Cd", "2c", 0, 0.5, 0.25], ["V", "2b", 0, 0, 0.5], ["V", "2d", 0, 0.5, 0.75], ["O", "8i", 0.1823, 0, 0.6748], ["O", "8i", 0.3103, 0, 0.0869]], "relaxed_in": "r²SCAN", "starting_structure": "a calculated one, made by putting other elements into a structure from the Materials Project or the Crystallography Open Database and relaxing it with the learned potential PET-OMat"}, "ground_state": {"method": "r²SCAN", "program": "our DFT code", "energy_above_hull_meV_per_atom": 0, "magnetic_order": "none"}, "run_times": {"this_property": ["Our DFT code, r²SCAN single point with density of states (12 atoms, 6×6×6 k-mesh, 12×12×12 k-mesh for the density of states): 24 s on 16 vCPUs (AMD EPYC)."]}}